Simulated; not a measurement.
{"material": "A free film of non-polar orthorhombic (Pbcn) Hf0.5Zr0.5O2 with (110) faces, 4 layers of cations thick, at its crystal's own lattice, with 2 × (H2O taken up) on each face of the cell", "series": ["A free film of non-polar orthorhombic (Pbcn) Hf0.5Zr0.5O2 with (110) faces, 4 layers of cations thick, at its crystal's own lattice, with both faces ended alike. What changes is the ending.", "A free film of a compound in the phase non-polar orthorhombic (Pbcn) with (110) faces, 4 layers of cations thick, at its crystal's own lattice, with 2 × (H2O taken up) on each face of the cell. What changes is the compound.", "A free film of non-polar orthorhombic (Pbcn) Hf0.5Zr0.5O2 with (110) faces, 4 layers of cations thick, at its crystal's own lattice, with n × (H2O taken up) on each face of the cell. What changes is the number n."], "method": "Plane-wave PAW DFT in VASP 6.6.1, with static nuclei and a 600 eV cutoff, on a neutral periodic film of Zr8Hf8O36H8 with 14 Å of vacuum and a dipole correction. It was cut from the crystal's r²SCAN+rVV10 structure (indexed on a cell of 4.951, 5.693 and 5.207 Å at 90.0°, 90.7° and 90.0°), with a face of 5.207 × 7.544 Å at 90.4°. Hf and Zr fill alternate planes, which cross the film. Energies are on a 2×1 k-mesh that is shifted off Γ. Levels are on a 2×2 one with Γ, which can miss a band's edge, and so are HSE06's energies, as differences from r²SCAN+rVV10's. One-shot HSE06 is HSE06's energy and levels on r²SCAN+rVV10's orbitals, without self-consistency. There is no vibrational energy, substrate or electrode. The learned potential PET-MAD, with an electrostatic term of ours, relaxed 543 arrangements of a face on 1 cut of the crystal, with the inside held, and then 48 whole films. It also relaxed 5 starts made from the forms that like films take at another thickness or strain, in a smaller cell or in a like compound, or from its own with Hf and Zr exchanged. With steps from PET-MAD, r²SCAN+rVV10 relaxed 3 structures, and this is the lowest that keeps the phase. The others ended +0.00 and +0.18 eV from it. No larger cell was searched, and no other phase unless this film or a like one fell into it. Every atom was free, with no symmetry. The other functionals' values are single points on that structure and on its crystal's. By our own marks, a film keeps its phase if at most a twentieth of its middle layers' bonds break, as few are new, and as vectors they lie within 0.35 Å of the crystal's on average. A bond that moves by over 1.2 Å counts as broken.", "known_errors": ["r²SCAN+rVV10's adsorption energies of water, with no vibrations, against 10 heats measured on oxides' powders: 39% off on average (our mark is 25%), and 10 are too large in size; the changes between them are 59% off (mark 50%), and 26 of 33 go the right way. This missed our marks.", "r²SCAN+rVV10's adsorption energies of water and ammonia, with no vibrations, against 6 from thermal desorption off single faces of TiO2 and MgO: 24% off on average (our mark is 25%), and 5 are too large in size; the changes between them are 40% off (mark 50%), and 6 of 6 go the right way. This met our marks.", "r²SCAN+rVV10's surface energies with water, against 7 measured on powders: 62% off on average (our mark is 25%), and 0 are too large in size; the changes between them are 92% off (mark 50%), and 13 of 17 go the right way. This missed our marks.", "The crystals' ionisation energies in HSE06, one-shot or self-consistent, against 9 from photoemission on oxides and GaN: 7% off on average (our mark is 10%), and 3 are too large in size; the changes between them are 71% off (mark 50%), and 24 of 27 go the right way. This missed our marks.", "A search with twice the effort, from another seed, found a lower form, by over 0.02 J/m², in 3 of 34 films with an ending or moved ions that keep their phase. The largest gain was 0.09 J/m², or 8% of their mean surface energy.", "The records give the forms so found, but a film with no such start may have missed as much.", "With hydrogen on the faces, the levels depend on which of several nearly tied arrangements is lowest. In 33 of our first 94 watered films with several forms, those within 0.1 eV of each other differed by over 0.5 eV in the vacuum's step, and by up to 1.9 eV, or 30% of an ionisation energy.", "In PBEsol, Quantum ESPRESSO's energies for each area differ from VASP's by 1.1% on average, in 82 of our bare films.", "On average over the 306 of our bare Hf0.5Zr0.5O2 films that had both, one-shot HSE06 differs from self-consistent HSE06 by 0.2% in the energy for each area, +0.05 eV (+0.6%) in the ionisation energy and +0.13 eV (+2.4%) in the gap."], "thickness_at_the_crystal's_density_nm": 1.49, "r²SCAN+rVV10_phase": "Of the 60 bonds that its middle has as cut, it has broken 0, and it has made 0 new. As vectors they lie 0.01 Å from the crystal's. The coordination there is 5.8. So it keeps its phase.", "energies": {"about": "The film's energy over that of its crystal and the gases, for the area of its two faces, so it's their mean. The cell takes up 4 H2O, as free molecules at 0 K.", "surface_energy_J_per_m2": {"r²SCAN+rVV10": 0.082, "r²SCAN": -0.011, "PBEsol": -0.056, "LDA": -0.171, "one-shot HSE06": 0.001}, "the_compound's_usual_phase": "monoclinic (P2₁/c)", "the_film's_energy_over_that_phase's_crystal_and_the_gases_meV_per_cation": {"r²SCAN+rVV10": 156.8, "r²SCAN": 104.1, "PBEsol": 129.5, "LDA": 141.8, "one-shot HSE06": 82.8}, "its_own_crystal's_part_of_that_meV_per_cation": {"r²SCAN+rVV10": 131.8, "r²SCAN": 107.5, "PBEsol": 146.6, "LDA": 194.3, "one-shot HSE06": 82.6}, "coverage": "5.09 × (H2O taken up) per nm²", "energy_of_the_change_from_the_bare_film_eV": {"for": "each (H2O taken up)", "r²SCAN+rVV10": -2.044, "r²SCAN": -1.91, "PBEsol": -1.795, "LDA": -2.129, "one-shot HSE06": -1.74, "methods_agree_on_the_sign": "yes"}}, "r²SCAN+rVV10_stress": {"about": "The film's stress beyond its crystal's, as the mean of its two faces. It's positive where a face would shrink, and x is along the cell's first axis.", "surface_stress_N_per_m": {"xx": -0.42, "yy": 0.26, "xy": -0.07}}, "levels_eV": {"the_top's_vacuum_over_the_bottom's": {"r²SCAN+rVV10": 0.0, "r²SCAN": 0.0, "PBEsol": 0.0, "LDA": 0.0}, "about_the_edges": "Against the vacuum beside each face. The film's own edges are its last filled and first empty levels, wherever in the film they lie. The crystal's edges are those of the bulk, placed by the mean potential at the middle layers' cations, so they leave out surface states and confinement.", "the_film's_own_edges": {"r²SCAN+rVV10": {"top": {"ionisation_energy": 7.41, "electron_affinity": 2.17}, "bottom": {"ionisation_energy": 7.41, "electron_affinity": 2.16}, "gap": 5.25}, "one-shot HSE06": {"top": {"ionisation_energy": 8.18, "electron_affinity": 1.7}, "bottom": {"ionisation_energy": 8.17, "electron_affinity": 1.7}, "gap": 6.48}}, "the_crystal's_edges": {"r²SCAN+rVV10": {"top": {"ionisation_energy": 7.4, "electron_affinity": 2.22}, "bottom": {"ionisation_energy": 7.4, "electron_affinity": 2.21}, "gap": 5.19}, "one-shot HSE06": {"top": {"ionisation_energy": 8.16, "electron_affinity": 1.75}, "bottom": {"ionisation_energy": 8.15, "electron_affinity": 1.75}, "gap": 6.41}}, "change_in_the_crystal's_ionisation_energy_from_the_bare_film_as_the_faces'_mean": {"r²SCAN+rVV10": 0.49, "one-shot HSE06": 0.49, "methods_agree_on_the_sign": "yes"}}, "r²SCAN+rVV10_structure": {"about": "Coordinations are Hoppe's effective ones, with their weighted bond lengths. An anion's charge is Bader's, with its hydrogens'. A face's anions are those down to 1.2 Å under its outer layer of cations.", "space_group_within_0.05_A": "P-1", "its_cut_leaves_two_like_faces": true, "the_crystal": {"coordination": 5.8, "bond_A": 2.089, "bader_charge_e": 2.68, "anions": ["8 O on 3 cations at 2.10 Å, -1.34 e"]}, "layers_of_cations_from_the_top": {"coordination": [5.8, 5.8, 5.8, 5.8], "bond_A": [2.086, 2.09, 2.089, 2.086], "bader_charge_e": [2.68, 2.68, 2.68, 2.68]}, "spacings_between_them_A": [3.732, 3.735, 3.732], "their_changes_from_the_crystal's_percent": [-0.1, 0.0, -0.1], "each_face's_anions_and_any_foreign_ones_inside": {"top": ["4 O on 3 cations at 2.10 Å, -1.33 e", "2 OH on 1 cation at 2.00 Å, -0.66 e", "2 OH on 2 cations at 2.16 Å, -0.70 e"], "bottom": ["4 O on 3 cations at 2.10 Å, -1.33 e", "2 OH on 1 cation at 2.00 Å, -0.66 e", "2 OH on 2 cations at 2.16 Å, -0.70 e"]}, "cell_A": [[5.207, 0.0, 0.0], [-0.057, 7.544, 0.0], [0.0, 0.0, 31.0]], "fractional_positions": {"H": "0.4866 0.3590 0.7747; 0.8789 0.8587 0.7719; 0.8905 0.5824 0.7417; 0.4982 0.0863 0.7414; 0.4126 0.5167 0.2586; 0.0203 0.0207 0.2583; 0.0316 0.7445 0.2281; 0.4244 0.2442 0.2253", "O": "0.0161 0.7914 0.7594; 0.3611 0.2900 0.7593; 0.5213 0.9858 0.7215; 0.8725 0.4843 0.7210; 0.3711 0.6031 0.6960; 0.0237 0.1044 0.6960; 0.8670 0.7921 0.6655; 0.5192 0.2931 0.6654; 0.0138 0.4078 0.6415; 0.3758 0.9087 0.6409; 0.5242 0.5578 0.6000; 0.8826 0.0579 0.5995; 0.0275 0.6733 0.5753; 0.3820 0.1720 0.5752; 0.8769 0.3611 0.5451; 0.5249 0.8625 0.5451; 0.0260 0.9770 0.5209; 0.3776 0.4769 0.5207; 0.5334 0.1254 0.4793; 0.8855 0.6256 0.4792; 0.0341 0.2414 0.4550; 0.3866 0.7399 0.4550; 0.5293 0.4304 0.4249; 0.8837 0.9291 0.4247; 0.0287 0.5447 0.4006; 0.3867 0.0448 0.4000; 0.5349 0.6940 0.3591; 0.8969 0.1950 0.3586; 0.3914 0.3098 0.3346; 0.0437 0.8108 0.3346; 0.8869 0.4985 0.3041; 0.5396 0.9998 0.3040; 0.0382 0.1187 0.2791; 0.3893 0.6173 0.2785; 0.5495 0.3131 0.2408; 0.8944 0.8117 0.2406", "Zr": "0.1919 0.8431 0.7032; 0.7018 0.0555 0.6579; 0.1997 0.4099 0.5831; 0.7034 0.6233 0.5376; 0.2076 0.9789 0.4624; 0.7115 0.1925 0.4170; 0.2088 0.5473 0.3422; 0.7187 0.7600 0.2968", "Hf": "0.1987 0.3448 0.7027; 0.6925 0.5528 0.6588; 0.2035 0.9126 0.5823; 0.7040 0.1211 0.5380; 0.2072 0.4814 0.4620; 0.7076 0.6898 0.4177; 0.2181 0.0500 0.3413; 0.7120 0.2581 0.2973"}}, "run_times": ["a crystal's r²SCAN+rVV10 relaxation in VASP, with steps from PET-MAD, 2 runs (12 atoms): 255 to 441 s each on 16 vCPUs (AMD EPYC).", "a search of the faces with the learned potential PET-MAD, 5 runs (48 to 60 atoms): 205 to 415 s each on 16 vCPUs (AMD EPYC, Intel Xeon).", "a film's r²SCAN+rVV10 relaxation in VASP, with steps from PET-MAD, 4 runs (48 to 60 atoms): 354 to 1,416 s each on 16 vCPUs (AMD EPYC, Intel Xeon).", "relaxations with the learned potential PET-MAD, 3 runs (48 to 60 atoms): 42 to 159 s each on 8 vCPUs (AMD EPYC, Intel Xeon).", "a film's single points in VASP, in r²SCAN+rVV10, r²SCAN, PBEsol and the LDA, with Bader's charges by critic2, 2 runs (48 to 60 atoms): 539 to 1,176 s each on 16 vCPUs (AMD EPYC).", "a film's one-shot HSE06 single point in VASP, after one in r²SCAN+rVV10, 2 runs (48 to 60 atoms): 711 to 1,171 s each on 16 vCPUs (AMD EPYC).", "a crystal's single points in VASP, in r²SCAN+rVV10, r²SCAN, PBEsol and the LDA, with Bader's charges by critic2 (12 atoms): 225 s on 8 vCPUs (AMD EPYC).", "a crystal's one-shot HSE06 single point in VASP, after one in r²SCAN+rVV10, 3 runs (12 atoms): 191 to 270 s each on 8 vCPUs (AMD EPYC).", "a crystal's single points in VASP, in r²SCAN+rVV10, r²SCAN, PBEsol and the LDA, with Bader's charges by critic2, 2 runs (12 atoms): 227 to 322 s each on 16 vCPUs (AMD EPYC).", "a film's HSE06 single point in VASP, after one in r²SCAN+rVV10 (48 atoms): 4,327 s on 32 vCPUs (AMD EPYC).", "a crystal's HSE06 single point in VASP, after one in r²SCAN+rVV10 (12 atoms): 976 s on 32 vCPUs (AMD EPYC).", "a molecule's r²SCAN+rVV10 relaxation in VASP, and its single points in the other functionals (3 atoms): 457 s on 16 vCPUs (AMD EPYC)."]}